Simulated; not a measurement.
{"title": "H₂O forming from OH and a neighbouring OH, on bare rutile TiO₂(110) (after 2 HF)", "sort": "an anion's removal by a neighbour's proton", "process": "chemical etching, by neutral molecules or atoms in a vacuum, with no ions, light or solvent", "equation": "*OH + *OH → *O + H₂O(g)", "notation": "A star marks an atom that is bound to the rest of the solid, a dot a dangling bond, and (g) one molecule or atom in the gas.", "surface": "bare rutile TiO₂(110). The surface had already been through *Ti + *O + HF(g) → *Ti–F + *O–H. Then came *Ti + *O + HF(g) → *Ti–F + *O–H. Each earlier step gave the lowest such product that a search found, whatever its barrier. Their halogens were then tried in other places nearby, which gave no form over 0.1 eV lower.", "series": [{"series": "An anion takes a neighbour's proton and leaves (the earlier steps: 2 × HF)", "what_changes": "the surface and its site", "here": "bare rutile TiO₂(110); OH"}], "method": {"slab": "The slab was cut from the bulk crystal, with 3 trilayers, of which the lowest is held. Its back has split water, which stands in for the crystal below. For this record DFT relaxed all but the 54 held atoms of the slab's 130 (Ti₃₆H₁₄O₇₈F₂), in a periodic cell of 10.97 by 10.97 Å at 72° (1.15 nm²) that is 25 Å high.", "dft": "Plane-wave PAW DFT, with a cutoff of 570 eV (around which the plane waves fade out), a 2×2 mesh of k-points shifted from Γ by 0.5 and 0.5 of a step, Gaussian smearing of 0.01 eV and a dipole correction. Each gas is one molecule in a box, at the same cutoff. Structures were converged on r²SCAN+rVV10's own forces, to 0.03 eV/Å unless a doubt says otherwise, by our optimiser, in which a learned potential only chooses the next point. Each energy is then a single point with a search for lower electronic states, magnetic ones included. The values in HSE06-D3(BJ), rev-vdW-DF2, RPBE and ωB97M-V are such single points on r²SCAN+rVV10's structures, and not those methods' own minima or saddles. RPBE has no dispersion term, so can put a state that dispersion binds, as it does a large adsorbed molecule, far too high.", "search": "Paths were searched with the potential PET-MAD (PET-MAD-S 1.6, learned from r²SCAN without spin), with D3(BJ) added. From 2 choices of reacting atoms it relaxed 96 poses with the bonds half made, tried to climb from 2 of them to saddles, and drove the bonds from 10 other starts, and found 12 paths, repeats included. 2 of the lowest paths were then tried in DFT. Each saddle has a negative curvature in DFT, and was followed down on both sides. A lower path, or another reaction altogether, may exist. Beside those counts, a second search from 22 new starts, with another learned potential, offered DFT one further path. The lowest product was also sought by a second search, from new starts. ", "zero_point_terms": "They are harmonic, from the vibrations of 17 atoms at and around the reacting bonds, with all the others held.", "warnings": "The optimiser's points go through the program's interface for dynamics, which can warn of a trajectory's energy whenever the search jumps to an unrelated structure. A real change of electronic state at a given structure shows against its single point, and is then listed as a doubt."}, "known_errors": ["This sort of step hasn't been checked against measurements. Where 17 saddles from the same search were set against experiments, mostly for small molecules on silicon and metals, r²SCAN+rVV10's energy from the gas was off by 0.38 eV on average (70% of their mean size), and too low in 16.", "In a random 44 steps with a whole barrier, a harder search from another seed moved that by a mean 0.04 eV (3%), and lowered no highest saddle by over 0.05 eV, but in two it found only a barrier 0.3 or 0.5 eV (5 or 48%) higher. Of eight with a partial or stray path, it lowered one by 1.05 eV (75% of those barriers' mean). Of 11 with no barrier, it gave a saddle in one. ", "Energies are electronic ones, extrapolated to no smearing, with no zero-point, thermal or entropy terms and no spin–orbit coupling. They hold for this slab and coverage, and the slab's size wasn't varied for this case.", "A surface that earlier steps prepared may not be in its lowest form. "], "doubts": ["Some of these results are doubtful; see the notes after them."], "reacting_bonds": {"mechanism_searched": "A proton moves from OH to OH, which leaves as H₂O.", "site_and_mechanism": "directly", "bonds_to_form": ["O121–H130"], "bonds_to_break": ["O122–H130"], "bonds_free_to_break_or_stay": ["O121–Ti103", "O121–Ti108"]}, "outcome": "Two saddles were found on the path. The step's largest rise is from the surface before the step to the products apart. On the way other bonds change, and later change back (in intermediate 1, F129–H130 formed; in saddle 2, F127–H130 formed). A proton is held on the way by the surface's own F, so the surface helps this path as a base or a relay would. The proton goes by way of two neighbouring F, the second of which delivers it at saddle 2. ", "values": [{"quantity": "barrier", "definition": "The energy of saddle 2 less that of the surface before the step. It's the path's largest rise from a minimum to a later saddle.", "eV": {"r²SCAN+rVV10": 0.97, "HSE06-D3(BJ)": 0.99, "rev-vdW-DF2": 0.89, "RPBE": 0.76, "ωB97M-V": 1.01}, "agreement": "The slab's 4 methods with dispersion span 0.12 eV, or 12% of r²SCAN+rVV10's value.", "zero_point_term_to_add_eV": {"r²SCAN+rVV10": -0.05}}, {"quantity": "reverse barrier", "definition": "The energy of saddle 2 less that of the path's end. It's the largest such rise on the way back from the path's end.", "eV": {"r²SCAN+rVV10": 0.46, "HSE06-D3(BJ)": 0.44, "rev-vdW-DF2": 0.5, "RPBE": 0.47, "ωB97M-V": 0.43}, "agreement": "The slab's 4 methods with dispersion span 0.07 eV, or 15% of r²SCAN+rVV10's value.", "zero_point_term_to_add_eV": {"r²SCAN+rVV10": -0.09}}, {"quantity": "largest rise", "definition": "Each method's own largest rise from one state to a later one, between the reactants and the products, among the states that it calculated. In r²SCAN+rVV10 it's from the surface before the step to the products apart. In r²SCAN+rVV10 its surface after the step lies 0.98 eV above the lowest product found, so a better way to the gas may need up to that much less.", "eV": {"r²SCAN+rVV10": 2.21, "HSE06-D3(BJ)": 2.14, "rev-vdW-DF2": 1.85, "RPBE": 1.02, "ωB97M-V": 2.27}, "agreement": "The slab's 4 methods with dispersion span 0.42 eV, or 19% of r²SCAN+rVV10's value.", "zero_point_term_to_add_eV": {"r²SCAN+rVV10": -0.08}}, {"quantity": "reaction energy", "definition": "The energy of the products apart less that of the surface before the step. It's negative where the step releases energy. The surface after was relaxed from this path's end, and may not be in its lowest form.", "eV": {"r²SCAN+rVV10": 2.21, "HSE06-D3(BJ)": 2.14, "rev-vdW-DF2": 1.85, "RPBE": 1.02, "ωB97M-V": 2.27}, "agreement": "The slab's 4 methods with dispersion agree on the sign, and span 0.42 eV, or 19% of r²SCAN+rVV10's value. RPBE, without dispersion, has the same sign as r²SCAN+rVV10.", "zero_point_term_to_add_eV": {"r²SCAN+rVV10": -0.08}}, {"quantity": "reaction energy to the lowest product found", "definition": "The same equation's energy, to the lowest product of a separate search over sites and conformers, which a learned potential proposed and DFT relaxed. No path to that product is given. This case's series take this value. Its route or site: directly. In it Ti103 is bonded to O121, O91, F127, O115, O109 and O92; Ti104 is bonded to O123, O93, O110, F127, O116 and O92; O121 is bonded to Ti103 and Ti108. The lowest product also has Ti99–F129, Ti103–F127 and Ti104–F127 formed, and Ti100–F127 and Ti101–F129 parted, which its energy includes.", "eV": {"r²SCAN+rVV10": 1.23, "HSE06-D3(BJ)": 1.19, "rev-vdW-DF2": 1.01, "RPBE": 0.3, "ωB97M-V": 1.26}, "agreement": "The slab's 4 methods with dispersion agree on the sign, and span 0.25 eV, or 20% of r²SCAN+rVV10's value. RPBE, without dispersion, has the same sign as r²SCAN+rVV10."}, {"quantity": "reaction energy before anything leaves", "definition": "The energy of the path's end less that of the surface before the step.", "eV": {"r²SCAN+rVV10": 0.51, "HSE06-D3(BJ)": 0.55, "rev-vdW-DF2": 0.4, "RPBE": 0.29, "ωB97M-V": 0.58}, "agreement": "The slab's 4 methods with dispersion agree on the sign, and span 0.18 eV, or 35% of r²SCAN+rVV10's value. RPBE, without dispersion, has the same sign as r²SCAN+rVV10.", "zero_point_term_to_add_eV": {"r²SCAN+rVV10": 0.04}}, {"quantity": "desorption energy of what leaves", "definition": "The energy of the products apart less that of the path's end. It includes the surface's relaxation afterwards, and no barrier to it was searched for. In r²SCAN+rVV10 its surface after the step lies 0.98 eV above the lowest product found, so a better way to the gas may need up to that much less.", "eV": {"r²SCAN+rVV10": 1.7, "HSE06-D3(BJ)": 1.59, "rev-vdW-DF2": 1.45, "RPBE": 0.72, "ωB97M-V": 1.69}, "agreement": "The slab's 4 methods with dispersion agree on the sign, and span 0.25 eV, or 15% of r²SCAN+rVV10's value. RPBE, without dispersion, has the same sign as r²SCAN+rVV10.", "zero_point_term_to_add_eV": {"r²SCAN+rVV10": -0.11}}], "rate_constants": {"about": "log₁₀ of rates in s⁻¹ over one saddle at one site, by harmonic transition-state theory. Each takes its method's energies, and r²SCAN+rVV10's quantum vibrations of the atoms that the zero-point terms cover, with those under 50 cm⁻¹ raised to that. The spread is that of the methods with dispersion. It isn't the whole error, since tunnelling, other paths, anharmonic motion and the other atoms' entropy are left out. None is given where a barrier is too low for the theory, or from a molecule that the method binds by under 3kT. They haven't been checked against measurements, and aren't rates of growth or etching.", "tables": [{"of": "From the surface before the step over saddle 2. The products lie above this saddle, so the whole step can be far slower.", "rates": [{"celsius": 25, "log10_per_second": {"r²SCAN+rVV10": -2.5, "HSE06-D3(BJ)": -2.8, "rev-vdW-DF2": -1.2, "RPBE": 1.0, "ωB97M-V": -3.1}, "spread_in_decades": 1.9}, {"celsius": 250, "log10_per_second": {"r²SCAN+rVV10": 4.4, "HSE06-D3(BJ)": 4.3, "rev-vdW-DF2": 5.2, "RPBE": 6.5, "ωB97M-V": 4.1}, "spread_in_decades": 1.1}, {"celsius": 600, "log10_per_second": {"r²SCAN+rVV10": 8.2, "HSE06-D3(BJ)": 8.1, "rev-vdW-DF2": 8.6, "RPBE": 9.4, "ωB97M-V": 8.0}, "spread_in_decades": 0.6}]}, {"of": "Backwards from the path's end over saddle 2.", "rates": [{"celsius": 25, "log10_per_second": {"r²SCAN+rVV10": 6.7, "HSE06-D3(BJ)": 7.2, "rev-vdW-DF2": 6.2, "RPBE": 6.6, "ωB97M-V": 7.3}, "spread_in_decades": 1.1}, {"celsius": 250, "log10_per_second": {"r²SCAN+rVV10": 9.8, "HSE06-D3(BJ)": 10.0, "rev-vdW-DF2": 9.5, "RPBE": 9.8, "ωB97M-V": 10.1}, "spread_in_decades": 0.6}, {"celsius": 600, "log10_per_second": {"r²SCAN+rVV10": 11.5, "HSE06-D3(BJ)": 11.7, "rev-vdW-DF2": 11.3, "RPBE": 11.5, "ωB97M-V": 11.7}, "spread_in_decades": 0.4}]}]}, "states": {"about": "All of these are r²SCAN+rVV10's, unless a key names another method. An atom's number is its place in the cell, and a bonded neighbour is any atom within about 1.3 times the sum of the covalent radii, which at a saddle can be a mere contact. Energies count from the surface before the step, with any arriving gas far away. An imaginary wavenumber is from DFT's curvature along a direction that the optimiser's model gave, so its size is a lower limit. Stiff vibrations are the harmonic ones above 1300 cm⁻¹, of the atoms around the reacting bonds alone. A slab's gap and edges are those of the whole thin slab at its k-points, surface states and underside included, so they aren't the material's own. Those points omit Γ, so they can overstate even the slab's gap, and serve only to compare states. Where a molecule has no bound empty level, its LUMO is a state of its box. The dipole is the whole cell's, and is positive where its positive end is on top.", "in_order": [{"state": "the surface before the step", "is": "a minimum", "energy_eV": 0.0, "lengths_Å": {"O121–H130": 3.07, "O122–H130": 0.97, "O121–Ti103": 2.04, "O121–Ti108": 2.0}, "stiff_vibrations_per_cm": [3710, 3714], "bonded_neighbours_Å": {"Ti103": "O92 1.88, O91 1.88, O115 1.92, O109 2.03, O122 2.03, O121 2.04", "Ti108": "O126 1.77, O96 1.94, O114 1.99, O120 2.00, O121 2.00, O91 2.14", "O121": "H128 0.97, Ti108 2.00, Ti103 2.04", "O122": "H130 0.97, Ti104 2.00, Ti103 2.03", "H130": "O122 0.97"}, "bader_charges_e": {"Ti103": 2.38, "Ti108": 2.35, "O121": -1.23, "O122": -1.23, "H130": 0.62}, "gap_eV": {"r²SCAN+rVV10": 2.39, "HSE06-D3(BJ)": 3.55}, "band_edges_from_the_vacuum_eV": {"r²SCAN+rVV10": {"highest_filled": -7.71, "lowest_empty": -5.32}, "HSE06-D3(BJ)": {"highest_filled": -8.47, "lowest_empty": -4.92}}, "dipole_e_Å": -0.59}, {"state": "the path's start", "is": "a minimum", "energy_eV": 0.0, "lengths_Å": {"O121–H130": 3.07, "O122–H130": 0.97, "O121–Ti103": 2.04, "O121–Ti108": 2.0}}, {"state": "saddle 1", "is": "a saddle", "energy_eV": 0.9, "lengths_Å": {"O121–H130": 3.42, "O122–H130": 2.53, "O121–Ti103": 2.02, "O121–Ti108": 2.01}, "angles_deg": {"O122–H130–O121": 57, "Ti103–O121–H130": 70, "Ti108–O121–H130": 140}, "imaginary_wavenumber_per_cm": 386, "stiff_vibrations_per_cm": [3748, 3875], "bonded_neighbours_Å": {"Ti103": "O122 1.80, O92 1.91, O115 1.99, O109 2.00, O121 2.02, O91 2.08", "Ti108": "O126 1.79, O96 1.92, O114 1.99, O120 2.01, O121 2.01, O91 2.10", "O121": "H128 0.97, Ti108 2.01, Ti103 2.02", "O122": "Ti103 1.80, Ti104 1.86", "H130": "F129 0.93"}, "bader_charges_e": {"Ti103": 2.36, "Ti108": 2.36, "O121": -1.24, "O122": -1.06, "H130": 0.76}, "gap_eV": {"r²SCAN+rVV10": 2.41, "HSE06-D3(BJ)": 3.58}, "dipole_e_Å": -0.41, "other_bonds_since_the_reactants": "F129–H130 formed, and Ti101–F129 parted"}, {"state": "intermediate 1", "is": "a minimum", "energy_eV": 0.62, "lengths_Å": {"O121–H130": 3.6, "O122–H130": 3.5, "O121–Ti103": 2.02, "O121–Ti108": 2.01}, "other_bonds_since_the_reactants": "F129–H130 formed"}, {"state": "saddle 2", "is": "a saddle", "energy_eV": 0.97, "lengths_Å": {"O121–H130": 2.44, "O122–H130": 3.39, "O121–Ti103": 2.05, "O121–Ti108": 2.05}, "angles_deg": {"O122–H130–O121": 58, "Ti103–O121–H130": 95, "Ti108–O121–H130": 117}, "imaginary_wavenumber_per_cm": 357, "stiff_vibrations_per_cm": [3826, 3836], "bonded_neighbours_Å": {"Ti103": "O122 1.79, O92 1.90, O115 1.98, O109 2.02, O121 2.05, O91 2.08", "Ti108": "O126 1.79, O96 1.91, O120 1.98, O114 2.03, O121 2.05, O91 2.09", "O121": "H128 0.96, Ti108 2.05, Ti103 2.05", "O122": "Ti103 1.79, Ti104 1.85", "H130": "F127 0.94"}, "bader_charges_e": {"Ti103": 2.35, "Ti108": 2.35, "O121": -1.24, "O122": -1.04, "H130": 0.76}, "gap_eV": {"r²SCAN+rVV10": 2.41, "HSE06-D3(BJ)": 3.58}, "dipole_e_Å": -0.38, "other_bonds_since_the_reactants": "F127–H130 formed, and Ti100–F127 parted"}, {"state": "the path's end", "is": "a minimum", "energy_eV": 0.51, "lengths_Å": {"O121–H130": 1.0, "O122–H130": 3.21, "O121–Ti103": 2.31, "O121–Ti108": 2.31}, "stiff_vibrations_per_cm": [1644, 3080, 3807], "bonded_neighbours_Å": {"Ti103": "O122 1.80, O92 1.81, O115 1.94, O109 2.03, O91 2.05, O121 2.31", "Ti108": "O126 1.80, O96 1.81, O120 1.96, O114 2.01, O91 2.05, O121 2.31", "O121": "H128 0.96, H130 1.00, Ti108 2.31, Ti103 2.31", "O122": "Ti103 1.80, Ti104 1.84", "H130": "O121 1.00"}, "bader_charges_e": {"Ti103": 2.32, "Ti108": 2.32, "O121": -1.26, "O122": -1.04, "H130": 0.68}, "gap_eV": {"r²SCAN+rVV10": 2.39, "HSE06-D3(BJ)": 3.55}, "dipole_e_Å": -0.48}, {"state": "the surface after the step", "is": "a minimum", "bonded_neighbours_Å": {"Ti103": "O92 1.77, O122 1.80, O115 1.95, O109 2.01, O91 2.02", "Ti108": "O96 1.77, O126 1.80, O120 1.97, O114 2.00, O91 2.01", "O122": "Ti103 1.80, Ti104 1.84"}, "bader_charges_e": {"Ti103": 2.28, "Ti108": 2.28, "O122": -1.03}, "gap_eV": {"r²SCAN+rVV10": 2.37, "HSE06-D3(BJ)": 3.52}, "band_edges_from_the_vacuum_eV": {"r²SCAN+rVV10": {"highest_filled": -8.11, "lowest_empty": -5.74}, "HSE06-D3(BJ)": {"highest_filled": -8.88, "lowest_empty": -5.36}}, "dipole_e_Å": -0.85}, {"state": "the leaving gas", "is": "a molecule of H₂O", "lengths_Å": {"O121–H130": 0.96}, "stiff_vibrations_per_cm": [1642, 3811, 3913], "bonded_neighbours_Å": {"O121": "H128 0.96, H130 0.96", "H130": "O121 0.96"}, "bader_charges_e": {"O121": -1.14, "H130": 0.57}, "homo_lumo_gap_eV": {"r²SCAN+rVV10": 7.22, "HSE06-D3(BJ)": 7.97}}]}, "structures": {"about": "Positions in Å of the reacting groups and the atoms that hold them, with the vacuum along +z. The minima and saddles are r²SCAN+rVV10's. The slab is periodic in its plane, so two bonded atoms may be printed a cell apart.", "the path's start": "O91 9.13 2.54 13.51; O92 11.50 4.27 13.51; O96 6.72 0.83 13.52; Ti103 10.25 3.49 14.68; Ti104 12.77 5.27 14.92; Ti108 7.79 1.63 14.92; O109 11.44 1.87 14.95; O114 9.09 0.12 14.96; O115 9.12 5.05 14.73; O120 6.67 3.28 14.82; O121 9.03 2.68 16.09; O122 11.39 4.41 16.09; O126 6.68 0.87 16.06; F127 7.34 4.98 16.74; H128 8.61 3.28 16.72; F129 9.72 6.70 16.74; H130 10.94 5.00 16.71", "saddle 1": "O91 9.12 2.54 13.51; O92 11.49 4.29 13.51; O96 6.72 0.83 13.51; Ti103 10.37 3.53 14.86; Ti104 12.69 5.24 15.00; Ti108 7.80 1.64 14.88; O109 11.45 1.85 14.97; O114 9.09 0.11 14.96; O115 9.13 5.09 14.80; O120 6.67 3.29 14.84; O121 9.03 2.66 16.10; O122 11.40 4.39 16.05; O126 6.69 0.87 16.05; F127 7.41 5.01 16.77; H128 8.58 3.19 16.77; F129 9.65 6.78 16.92; H130 9.64 5.87 17.11", "saddle 2": "O91 9.09 2.56 13.52; O92 11.48 4.30 13.51; O96 6.72 0.84 13.52; Ti103 10.37 3.54 14.85; Ti104 12.70 5.23 15.00; Ti108 7.78 1.66 14.88; O109 11.45 1.84 14.99; O114 9.09 0.12 14.99; O115 9.07 5.04 14.83; O120 6.69 3.31 14.86; O121 9.04 2.67 16.14; O122 11.43 4.36 16.04; O126 6.70 0.86 16.05; F127 7.33 5.05 16.91; H128 9.39 2.17 16.88; F129 9.55 6.82 16.81; H130 8.22 4.79 17.06", "the path's end": "O91 9.12 2.53 13.56; O92 11.54 4.31 13.49; O96 6.70 0.78 13.49; Ti103 10.42 3.60 14.73; Ti104 12.73 5.23 15.03; Ti108 7.73 1.60 14.74; O109 11.43 1.86 15.00; O114 9.09 0.14 15.00; O115 9.13 5.04 14.74; O120 6.69 3.26 14.78; O121 8.94 2.79 16.31; O122 11.43 4.37 16.01; O126 6.70 0.87 16.02; F127 7.41 4.84 16.70; H128 9.30 2.31 17.07; F129 9.60 6.84 16.80; H130 8.39 3.55 16.65"}, "notes_on_the_results": {"doubts": ["Binding on this face swings with the number of layers. On the bare slab, split water is bound about 0.1 eV (8%) more strongly than the mean for six and seven layers, and NH₃ within 2% of it. The slab's highest filled level lies in its lower half, about 0.3 eV inside the upper half's gap.", "At saddle 2 none of the step's own bonds is clearly forming or breaking: each is either well beyond a bond's length or little changed by the unstable mode, in which H130 moves most. So it's either a very loose saddle or that of another motion on the way, such as a group's turning. Values that rest on it are this path's, and a better path may lie lower."]}, "run_times": ["search for the lowest product with the learned potential PET-MAD and D3(BJ), 3 runs (128 to 130 atoms): 292 to 433 s each on 16 vCPUs (AMD EPYC).", "r²SCAN+rVV10 relaxation, with the learned potential PET-MAD choosing the steps, 14 runs (126 to 130 atoms): 70 to 337 s each on 16 vCPUs (AMD EPYC, AMD EPYC 9755, Intel Xeon).", "r²SCAN+rVV10 single point, with a search for lower electronic states, 22 runs (126 to 130 atoms): 154 to 669 s each on 16 vCPUs (AMD EPYC, AMD EPYC 9755, Intel Xeon, Intel Xeon Platinum 8259CL).", "r²SCAN+rVV10 relaxation of a molecule in the DFT code, with the learned potential PET-MAD choosing the steps, 3 runs (2 to 3 atoms): 11 to 41 s each on 8 vCPUs (AMD EPYC, AMD EPYC 9755, Intel Xeon).", "r²SCAN+rVV10 single point of a molecule in the DFT code, with a search for lower electronic states, 3 runs (2 to 3 atoms): 17 to 23 s each on 8 vCPUs (AMD EPYC, AMD EPYC 9755, Intel Xeon).", "relaxations with the learned potential PET-MAD and D3(BJ), 3 runs (127 to 130 atoms): 221 to 1,042 s each on 8 vCPUs (AMD EPYC, Intel Xeon).", "search for the step's paths with the learned potential PET-MAD and D3(BJ) (130 atoms): 773 s on 16 vCPUs (AMD EPYC).", "starts for a second search with the learned potential PET-MAD and D3(BJ) (130 atoms): 368 s on 8 vCPUs (AMD EPYC).", "searches for saddles and their ends with a learned potential, and not DFT (130 atoms): 18 s on one shared H100.", "single points on a second search's paths with the learned potential PET-MAD and D3(BJ) (130 atoms): 90 s on 4 vCPUs (AMD EPYC).", "r²SCAN+rVV10 search for saddles and their ends in the DFT code, with the learned potential PET-MAD choosing the steps (130 atoms): 1,053 s on 16 vCPUs (AMD EPYC).", "first guesses at the step's saddles with the learned potential PET-MAD and D3(BJ) (130 atoms): 435 s on 16 vCPUs (AMD EPYC).", "relaxations with a learned potential, and not DFT (127 atoms): 13 s on one shared H100.", "checks of the proposed structures with the learned potential PET-MAD and D3(BJ) (130 atoms): 55 s on 8 vCPUs (Intel Xeon).", "rev-vdW-DF2 single point, with a search for lower electronic states, 2 runs (127 to 130 atoms): 148 to 222 s each on 16 vCPUs (Intel Xeon).", "RPBE single point, with a search for lower electronic states, 2 runs (127 to 130 atoms): 128 to 154 s each on 16 vCPUs (AMD EPYC, Intel Xeon 6975P-C).", "HSE06-D3(BJ) single point, with a search for lower electronic states (127 atoms): 32 s on one H100.", "ωB97M-V single point, with a search for lower electronic states (127 atoms): 82 s on one H100.", "rev-vdW-DF2 single point of a molecule in the DFT code, with a search for lower electronic states, 2 runs (3 atoms): 17 to 19 s each on 8 vCPUs (AMD EPYC 9755, Intel Xeon).", "RPBE single point of a molecule in the DFT code, with a search for lower electronic states, 2 runs (3 atoms): 10 to 21 s each on 8 vCPUs (AMD EPYC 9755, Intel Xeon).", "HSE06-D3(BJ) single point of a molecule in the DFT code, with a search for lower electronic states, 2 runs (3 atoms): 22 to 26 s each on 8 vCPUs (AMD EPYC 9755, Intel Xeon).", "ωB97M-V single point of a molecule in the DFT code, with a search for lower electronic states, 2 runs (3 atoms): 65 to 74 s each on 8 vCPUs (AMD EPYC 9755, Intel Xeon).", "HSE06-D3(BJ) single point, with a search for lower electronic states (130 atoms): 3,438 s on 16 vCPUs (Intel Xeon).", "ωB97M-V single point, with a search for lower electronic states (130 atoms): 4,637 s on 16 vCPUs (AMD EPYC).", "rev-vdW-DF2 single points on 3 structures in the DFT code, with a search for lower electronic states (130 atoms): 1,022 s on 16 vCPUs (Intel Xeon).", "RPBE single points on 3 structures in the DFT code, with a search for lower electronic states (130 atoms): 540 s on 16 vCPUs (Intel Xeon 6975P-C).", "HSE06-D3(BJ) single points on 3 structures in the DFT code, with a search for lower electronic states (130 atoms): 7,842 s on 16 vCPUs (Intel Xeon).", "a run of the DFT code that needed more memory (127 atoms): 2,901 s on 16 vCPUs (Intel Xeon).", "ωB97M-V single points on 3 structures in the DFT code, with a search for lower electronic states (130 atoms): 250 s on one H100.", "r²SCAN+rVV10 force constants by finite differences in the DFT code, 9 runs (127 to 130 atoms): 1,504 to 5,062 s each on 16 vCPUs (AMD EPYC, AMD EPYC 9755, Intel Xeon).", "r²SCAN+rVV10 force constants by finite differences in the DFT code, 2 runs (3 atoms): 63 to 73 s each on 8 vCPUs (AMD EPYC 9755, Intel Xeon).", "r²SCAN+rVV10 search for a saddle and its ends in the DFT code, with the learned potential PET-MAD choosing the steps, 2 runs (130 atoms): 976 to 1,750 s each on 16 vCPUs (Intel Xeon 6975P-C, Intel Xeon Platinum 8259CL).", "rev-vdW-DF2 single points on 4 structures in the DFT code, with a search for lower electronic states (130 atoms): 902 s on 16 vCPUs (AMD EPYC 9755).", "RPBE single points on 4 structures in the DFT code, with a search for lower electronic states (130 atoms): 844 s on 16 vCPUs (AMD EPYC 9755).", "HSE06-D3(BJ) single points on 4 structures in the DFT code, with a search for lower electronic states (130 atoms): 155 s on one H100.", "ωB97M-V single points on 4 structures in the DFT code, with a search for lower electronic states (130 atoms): 354 s on one H100."]}